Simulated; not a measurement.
{"formula": "KCa2(HPO4)(H2PO4)3·2H2O", "space_group": "P1", "property": "second-order optical susceptibility", "method": {"name": "r²SCAN perturbation theory to third order, for the electrons at low frequency with the ions held", "program": "The DFT code, with our own scripts for the figures over directions", "known_error": "In our tests on 17 crystals with gaps over 1.5 eV in r²SCAN, a main entry was typically 15% from the one measured with infrared light and at worst 3 times it, in NaNO₂, and small entries were far rougher."}, "notes": ["The response has local fields but no excitons, and keeps r²SCAN's own gap, which is about 6.1 eV on its k-mesh, though a mesh can miss the band edges.", "d is half of χ⁽²⁾, in Voigt's notation with x along a and y in the plane of a and b. Symmetry, and Kleinman's at low frequency, gives the entries that aren't listed, and all change sign in the inverted crystal.", "A powder's d is Kurtz and Perry's root mean square over orientations, which ignores phase matching. The largest d is a size, without its sign.", "Miller's ratio is the powder's d over the cube of the mean linear susceptibility.", "The groups that contain hydrogen are held in one orientation here. In a real crystal such groups often turn or are disordered, which can average their share of the effect away.", "The remaining notes are on the crystal's structure and ground state.", "The gap in r²SCAN is typically 20 to 30% too narrow, by our tests."], "values": {"powder_d_pm_per_V": 0.18, "largest_d_with_pump_and_harmonic_polarised_alike_pm_per_V": 0.38, "light_polarised_for_that_d": "at θ = 32° from z and φ = −40° from x", "d_pm_per_V": {"d13": 0.2, "d33": 0.19, "d12": 0.08, "d23": -0.07, "d31": -0.04, "d14": -0.04, "d32": 0.04, "d16": -0.03, "d11": -0.02, "d22": -0.01}, "refractive_indices_for_light_polarised": {"at θ = 65° from z and φ = −108° from x": 1.533, "at θ = 45° from z and φ = 134° from x": 1.545, "at θ = 55° from z and φ = 1° from x": 1.556}, "miller_ratio_pm_per_V": 0.068}, "structure": {"cell": {"a": 5.65, "b": 6.231, "c": 12.24, "alpha": 76.39, "beta": 84.56, "gamma": 65.21}, "sites": [["K", "1a", -0.0097, -0.0017, 0.0141], ["Ca", "1a", 0.5106, 0.6839, 0.5696], ["Ca", "1a", 0.513, 0.2771, 0.3705], ["H", "1a", 0.1303, 0.056, 0.2669], ["H", "1a", 0.1415, 0.3958, 0.6577], ["H", "1a", 0.2859, 0.3084, 0.1684], ["H", "1a", 0.4679, 0.0413, 0.1713], ["H", "1a", 0.4682, 0.0083, 0.9491], ["H", "1a", 0.486, 0.4714, 0.9648], ["H", "1a", 0.5412, 0.9192, 0.7639], ["H", "1a", 0.7862, 0.6779, 0.7738], ["H", "1a", 0.8747, 0.5687, 0.2787], ["H", "1a", 0.8881, 0.9171, 0.6717], ["H", "1a", 0.9564, 0.4946, 0.9875], ["P", "1a", 0.0083, 0.7701, 0.3708], ["P", "1a", 0.0139, 0.193, 0.5655], ["P", "1a", 0.3326, 0.3723, 0.8333], ["P", "1a", 0.6259, 0.6149, 0.1093], ["O", "1a", 0.0413, 0.5788, 0.2993], ["O", "1a", 0.048, 0.947, 0.6502], ["O", "1a", 0.0637, 0.5307, 0.8686], ["O", "1a", 0.2577, 0.6623, 0.4367], ["O", "1a", 0.2694, 0.1251, 0.5041], ["O", "1a", 0.3664, 0.1529, 0.2208], ["O", "1a", 0.3766, 0.4147, 0.7077], ["O", "1a", 0.3779, 0.0937, 0.8724], ["O", "1a", 0.4149, 0.5672, 0.0634], ["O", "1a", 0.5509, 0.3911, 0.8949], ["O", "1a", 0.5851, 0.8811, 0.0653], ["O", "1a", 0.6404, 0.5484, 0.237], ["O", "1a", 0.6618, 0.8097, 0.7185], ["O", "1a", 0.7534, 0.8393, 0.4327], ["O", "1a", 0.763, 0.3026, 0.5005], ["O", "1a", 0.9035, 0.4464, 0.0681], ["O", "1a", 0.9764, 0.0145, 0.2832], ["O", "1a", 0.9777, 0.3863, 0.6364]], "relaxed_in": "r²SCAN", "starting_structure": "a calculated one from the Materials Project"}, "ground_state": {"method": "r²SCAN", "program": "dft", "energy_above_hull_meV_per_atom": 1, "magnetic_order": "none"}, "run_times": {"this_property": ["r²SCAN DFPT Raman tensors and χ⁽²⁾ with their ground state (36 atoms, 18 k-points, 32-point k-mesh for the density and further k-points of its own for the field's response): 90 s on 16 vCPUs (AMD EPYC)."]}}